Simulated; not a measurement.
{"formula": "C11H20Cl2GeN2", "space_group": "Cc", "property": "band gap", "method": {"name": "HSE06, without phonons or spin–orbit coupling, but for the values that name the coupling", "program": "dft", "known_error": "In our tests on crystals of molecules or rare-gas atoms, HSE06's gap was 2 to 4.6 eV narrower than our G₀W₀'s and 3.8 narrower than one measured band gap, though 0.3 above one edge of absorption."}, "notes": ["Coordinates of k are in the reciprocal axes of the conventional cell."], "values": {"band_gap_eV": 4.55, "gap_type": "direct", "valence_top_at": "Γ", "conduction_bottom_at": "Γ", "least_direct_gap_eV": 4.55, "band_gap_with_spin_orbit_eV": 4.55}, "structure": {"cell": {"a": 13.919, "b": 9.238, "c": 11.288, "beta": 106.16}, "sites": [["N", "4a", 0.0001, 0.0071, 0.0018], ["N", "4a", 0.1411, 0.0328, 0.1411], ["H", "4a", 0.1303, 0.3963, 0.0916], ["H", "4a", 0.1621, 0.1149, 0.8579], ["H", "4a", 0.169, 0.0743, 0.3877], ["H", "4a", 0.1686, 0.3252, 0.2424], ["H", "4a", 0.2427, 0.2978, 0.1393], ["H", "4a", 0.2567, 0.4188, 0.863], ["H", "4a", 0.2776, 0.0361, 0.9362], ["H", "4a", 0.2747, 0.1087, 0.2482], ["H", "4a", 0.2687, 0.2183, 0.7222], ["H", "4a", 0.3065, 0.0994, 0.6195], ["H", "4a", 0.2986, 0.403, 0.3991], ["H", "4a", 0.3127, 0.4673, 0.018], ["H", "4a", 0.3733, 0.1042, 0.7772], ["H", "4a", 0.365, 0.4048, 0.7136], ["H", "4a", 0.389, 0.2138, 0.4866], ["H", "4a", 0.4258, 0.4278, 0.2523], ["H", "4a", 0.4256, 0.3226, 0.9302], ["H", "4a", 0.4214, 0.2492, 0.3487], ["H", "4a", 0.4964, 0.4095, 0.7715], ["H", "4a", 0.4923, 0.1266, 0.4566], ["Ge", "4a", 0.0868, 0.2875, 0.6277], ["C", "4a", 0.0195, 0.1547, 0.0123], ["C", "4a", 0.0739, 0.0677, 0.5818], ["C", "4a", 0.1092, 0.1704, 0.0998], ["C", "4a", 0.166, 0.304, 0.1464], ["C", "4a", 0.2085, 0.0182, 0.8632], ["C", "4a", 0.2335, -0.0074, 0.742], ["C", "4a", 0.2988, 0.1113, 0.7124], ["C", "4a", 0.3157, 0.4841, 0.9235], ["C", "4a", 0.4164, 0.4373, 0.9088], ["C", "4a", 0.4272, 0.4588, 0.7793], ["C", "4a", 0.4516, 0.2287, 0.447], ["Cl", "4a", 0.0819, 0.3577, 0.4295], ["Cl", "4a", 0.4194, 0.1734, 0.1128]], "relaxed_in": "r²SCAN+rVV10", "starting_structure": "a measured one from the Crystallography Open Database"}, "ground_state": {"method": "r²SCAN+rVV10", "program": "dft", "energy_above_hull_meV_per_atom": 133, "band_gap_eV": 3.78, "magnetic_order": "none"}, "notes_on_the_results": {"notes": ["The valence bands are as high at the zone-boundary point k = (1, 0, 0), to within 0.01 eV.", "Spin–orbit coupling doesn't change the gap in r²SCAN on this structure, and so is taken not to change HSE06's."]}, "run_times": {"this_property": ["HSE06 single point with band energies (72 atoms, 9 k-points, bands at 5 k-points): 29 s on 16 vCPUs (AMD EPYC).", "r²SCAN single point, 2 runs (72 atoms): 19 s (18 k-points) and 57 s (72 k-points) on 16 vCPUs (Intel Xeon).", "r²SCAN single point with band energies, 2 runs (72 atoms, 18 k-points): 17 s (bands at 10 k-points) and 39 s (bands at 37 k-points) on 16 vCPUs (Intel Xeon).", "r²SCAN+SOC single point with band energies (72 atoms, 18 k-points, with a search for the band edges over many further k-points): 1.9 min on 16 vCPUs (AMD EPYC).", "Together these used 74 vCPU-minutes.", "Of these, the runs added for a study of the band edges with spin–orbit coupling (methods run: r²SCAN, r²SCAN+SOC) used 66 vCPU-minutes.", "A calculation may also rest on runs that weren't added for it."]}}